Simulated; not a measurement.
{"formula": "ICl", "space_group": "P2_1/c", "property": "relaxed structure and ground state", "method": {"name": "r²SCAN+D4", "program": "dft", "in_general": "The crystal is relaxed with density functional theory in a plane-wave PAW code, using r²SCAN+D4, with spin. That is r²SCAN, a meta-GGA functional, with the D4 correction for dispersion forces. DFT starts from a learned potential's guess (PET-MAD or PET-OMat) where that lies near the starting structure, and from the starting structure too where the guess goes far. A few collinear magnetic orders are tried wherever a moment survives, and the relaxation keeps the starting symmetry unless such an order lowers it. All this is at 0 K, for perfectly ordered crystals, without zero-point energy, spin–orbit coupling or a Hubbard U. D4 adds an attraction between pairs of atoms, whose strength goes by their elements, their numbers of neighbours and their estimated charges, and a term for triples. For many elements the pairs' strength can change abruptly with the number of neighbours, which put steps of up to 40 meV per atom in the energies of their measured crystals as we scaled the cells. Such steps turned up with Be, Na, Mg, K, Ca, Cr, Mn, Fe, Co, Ni, Rb, Sr, Tc, Ru, Pd, In, Sn, Cs, Ba, Eu, Re, Os, Tl and Pb, though seldom with some of them. Smaller ones, of up to about 7 meV per atom, also turned up with some of the other elements, most often Mo and W."}, "structure": {"cell": {"a": 12.101, "b": 4.355, "c": 11.749, "beta": 115.64}, "sites": [["I", "4e", 0.1847, 0.1313, 0.1091], ["I", "4e", 0.2902, 0.6103, 0.8641], ["Cl", "4e", 0.0917, 0.1503, 0.3834], ["Cl", "4e", 0.4624, 0.6687, 0.3438]], "relaxed_in": "r²SCAN+D4", "starting_structure": "a measured one from the Crystallography Open Database", "before_relaxation": {"space_group": "P2_1/c", "cell": {"a": 12.357, "b": 4.38, "c": 11.9, "beta": 117.45}, "sites": [["I", "4e", 0.179, 0.134, 0.091], ["I", "4e", 0.297, 0.632, 0.861], ["Cl", "4e", 0.084, 0.152, 0.378], ["Cl", "4e", 0.462, 0.642, 0.342]]}}, "values": {"volume_Å3_per_atom": 34.89, "density_g_per_cm3": 3.86, "formation_energy_eV_per_atom": -0.238, "band_gap_eV": 1.97, "least_direct_gap_eV": 2.08, "magnetic_order": "none"}, "measured": ["Measured at an unlisted temperature: a = 12.357 Å, b = 4.380 Å, c = 11.900 Å and β = 117.45° (Wyckoff, Crystal Structures, volume 1, 1963; COD 9008992). The relaxed volume is 2.3% smaller. In the measured cell, the relaxed fractional coordinates put every atom within 0.20 Å of its measured place. One I atom's nearest Cl in the measured crystal lies at 2.44 Å, and in the relaxed one those two lie 2.57 Å apart. Either the calculation or the measurement may be at fault, since published coordinates are often much less sure than the cell."], "notes_on_the_results": {"notes": ["Relaxed ICl: space group P2_1/c, 16 atoms in the primitive cell, 34.89 Å³ per atom, 3.86 g/cm³", "Neighbours: I1 has 1 Cl at 2.57 Å and 1 I at 2.90 Å (Cl–I–I 180°). I2 has 2 Cl at 2.40 and 2.75 Å and 1 I at 2.90 Å. Cl1 has 2 I at 2.57 and 2.75 Å (103° apart). Cl2 has 1 I at 2.40 Å.", "The strongest bonds, judged by their lengths, form chains, and the shortest contact between those is Cl–Cl at 3.49 Å.", "DFT ends in this structure both from the starting structure and from a learned potential's guess.", "Formation energy: −0.238 eV per atom, from solid I₂ (space group Cmce) and Cl₂ molecules.", "Magnetism: no moments survive from a start with parallel spins.", "Band gap (r²SCAN+D4): 1.97 eV, indirect, from the zone-boundary point k = (0.5, 0, 0) to a point near k = (0.44, 0, −0.55). At their nearest, the two edges' k-points lie 0.25 Å⁻¹ apart. The least direct gap is 2.08 eV, at a point near k = (0.62, 0, −0.35). Here k is in the reciprocal axes of the conventional cell."]}, "run_times": {"this_calculation": ["r²SCAN+D4 single point, 2 runs (16 atoms, spin-polarised): 15 s (18 k-points) and 17 s (24 k-points) on 4 vCPUs (AMD EPYC).", "r²SCAN+D4 relaxation, 4 runs (16 atoms): from 7 s (15 k-points, 6 steps) to 24 s (72 k-points, 2 steps) on 16 vCPUs, summing to 53 s.", "r²SCAN+D4 single point with band energies, 3 runs (16 atoms, 24 k-points): from 10 s (bands at 22 k-points) to 14 s (bands at 40 k-points) on 16 vCPUs (AMD EPYC), summing to 37 s.", "Together these used 26 vCPU-minutes."]}}